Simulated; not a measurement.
{"material": "Ni(111) on TiO₂(101) (anatase structure)", "family": "metal films on oxides and halides", "design": {"metal": "Ni(111)", "substrate": "anatase(101)"}, "interface": "Ni(111) on TiO₂(101) (anatase structure)", "metal_structure": "fcc", "model": "A clean film on a clean face, at 0 K. It is strained to a common cell with at least six of its atoms to a layer, and never to a smaller one or a multiple of that, even where the two lattices match, so it usually meets the face at many different sites. The work of adhesion is the work to part them, or twice the metal's surface energy if that is less. The contact angle follows from it by the Young–Dupré equation.", "method": "r²SCAN+rVV10 with PAW at 450 eV, in the DFT code. The learned potential PET-MAD searched for the face's reconstruction and the film's placing, and DFT relaxed the lowest that it found, with the ceramic's lower half held and the film's outer layers rigid. There is no dipole correction. Each material's crystal and surface energy, and an insulator's band edges, were calculated once beforehand, and aren't among this design's timed runs.", "check_against_measurements": {"summary": "The work of adhesion was compared with published wetting, mostly read at second hand (Harding 1970, Ogino 1973, Li 1992, Gladkikh 2015, and others). Nearly all is of liquid drops, whose works were divided by 0.78, the median ratio of the liquids' measured tensions to the calculated surface energies. On 46 pairs, changes were 0.73 J/m² off, against 0.84 for predicting none, but changes of substrate alone were no better than predicting none, and Fe, Co and Ni on silica came out about 1 J/m² too low. So the least change is supported only for a change of metal. A single contact angle, fitted to all pairs, does better, at 0.60. Pairs that reacted in the laboratory were left out, though some are allowed here, such as Ti on MgO. The angle was not scored, and the height and the barrier are unchecked. Three pairs that were found later, on Y₂O₃ and BaTiO₃, were missed by 0.4 to 0.6 J/m², and leave those figures nearly as they are. Only 16 of the listed crystals were compared, so the rest are unchecked, as are films of Sb, Bi and compounds.", "properties": {"work of adhesion": {"bar": "missed, with an error in a change of 0.73 J/m² where at most 0.45 was allowed, and 73% of signs right where 80% were needed", "least_change_taken_as_resolved": "0.8 J/m²"}}, "failed": {"a work of adhesion's change between two substrates": "an error in a change of 0.68 J/m², against a bar of 0.45 and 0.60 for predicting no change"}}, "warnings": ["A barrier below about 1 eV may be no barrier at all, since r²SCAN's Fermi level stops near its own conduction edge, which lies up to 0.8 eV below HSE06's.", "The pair was screened for reactions by a potential with no spin, which can miss this metal's.", "There is no Hubbard U, and no spin unless the metal is a magnet, so electrons that pass to the oxide's cations are poorly described."], "work_of_adhesion_J_per_m2": 1.12, "work_to_part_J_per_m2": 1.12, "work_to_part_before_sides_relax_J_per_m2": 1.79, "work_to_part_by_PET_MAD_J_per_m2": 0.81, "given_back_as_sides_relax_J_per_m2": {"film": 0.1, "ceramic": 0.57}, "contact_angle_degrees": 123, "metal_surface_energy_J_per_m2": 2.47, "ceramic_surface_energy_mean_of_both_faces_J_per_m2": 0.91, "first_layer_above_highest_ceramic_atom_angstrom": 1.62, "first_layer_to_nearest_ceramic_atom": {"Ni–O": {"least_angstrom": 1.84, "mean_angstrom": 2.31, "film_atoms": 15, "film_atoms_near_the_least": 10, "near_means_within_angstrom": 0.35}, "Ni–Ti": {"least_angstrom": 2.38, "mean_angstrom": 3.0, "film_atoms": 15, "film_atoms_near_the_least": 3, "near_means_within_angstrom": 0.35}}, "in_the_top_angstrom_of_a_cell_of_the_bare_face": "2 O and 1 Ti", "area_angstrom2": 77.4, "film_principal_strains": [0.0269, -0.0344], "angle_as_laid_between_film_shortest_in_plane_bond_and_face_shortest_repeat_degrees": 0.0, "k_mesh": [4, 3, 1], "electron_barrier_with_HSE06_edges_eV": 0.2, "ceramic_HSE06_gap_on_its_mesh_eV": 3.67, "barrier_range_over_the_middle_atoms_eV": 0.18, "barrier_definition": "The bulk's HSE06 conduction edge, lined up on the electrostatic potential at the slab's middle atoms, less the slab's r²SCAN+rVV10 Fermi level. The range is the span of those atoms' line-ups. That span is between single sites of a thin, relaxed slab, and isn't the mean's error. In 173 test designs the innermost atoms alone moved the mean by at most about 0.25 eV.", "bulk_HSE06_and_r2SCAN_edges_seconds_on_16_CPUs": 140, "structure_relaxed_by_PET_MAD": {"cell_angstrom": [[2.611, 7.086, 0.0], [-10.922, 0.0, 0.0], [0.0, 0.0, 27.988]], "elements": ["O", "O", "O", "O", "Ti", "Ti", "Ti", "Ti", "O", "O", "O", "O", "O", "O", "O", "O", "Ti", "Ti", "Ti", "Ti", "O", "O", "O", "O", "O", "O", "O", "O", "Ti", "Ti", "Ti", "Ti", "O", "O", "O", "O", "O", "O", "O", "O", "Ti", "Ti", "Ti", "Ti", "O", "O", "O", "O", "O", "O", "O", "O", "Ti", "Ti", "Ti", "Ti", "O", "O", "O", "O", "O", "O", "O", "O", "Ti", "Ti", "Ti", "Ti", "O", "O", "O", "O", "Ni", "Ni", "Ni", "Ni", "Ni", "Ni", "Ni", "Ni", "Ni", "Ni", "Ni", "Ni", "Ni", "Ni", "Ni", "Ni", "Ni", "Ni", "Ni", "Ni", "Ni", "Ni", "Ni", "Ni", "Ni", "Ni", "Ni", "Ni", "Ni", "Ni", "Ni", "Ni", "Ni", "Ni", "Ni", "Ni", "Ni", "Ni", "Ni", "Ni", "Ni", "Ni", "Ni", "Ni", "Ni", "Ni", "Ni", "Ni", "Ni", "Ni", "Ni", "Ni", "Ni", "Ni", "Ni", "Ni", "Ni", "Ni", "Ni", "Ni"], "positions_angstrom": [[0.004, 2.01, 5.5], [-5.457, 2.01, 5.5], [1.309, 5.553, 5.5], [-4.152, 5.553, 5.5], [-1.506, 2.567, 6.312], [-6.967, 2.567, 6.312], [-0.201, 6.11, 6.312], [-5.662, 6.11, 6.312], [-2.648, 0.976, 6.119], [-8.109, 0.976, 6.119], [-1.343, 4.519, 6.119], [-6.804, 4.519, 6.119], [-3.347, 3.245, 6.902], [-8.807, 3.245, 6.902], [-2.041, 6.788, 6.902], [-7.502, 6.788, 6.902], [-4.346, 1.602, 6.95], [-9.806, 1.602, 6.95], [-3.04, 5.145, 6.95], [-8.501, 5.145, 6.95], [-0.663, 2.257, 7.853], [-6.124, 2.257, 7.853], [0.642, 5.8, 7.853], [-4.818, 5.8, 7.853], [-4.016, 1.48, 8.957], [-9.477, 1.48, 8.957], [-2.711, 5.023, 8.957], [-8.172, 5.023, 8.957], [-0.24, 2.1, 9.723], [-5.701, 2.1, 9.723], [1.066, 5.643, 9.723], [-4.395, 5.643, 9.723], [-1.241, 0.457, 9.87], [-6.702, 0.457, 9.87], [0.064, 4.0, 9.87], [-5.396, 4.0, 9.87], [-1.989, 2.753, 10.422], [-7.446, 2.744, 10.478], [-0.689, 6.281, 10.422], [-6.152, 6.291, 10.428], [-2.995, 1.103, 10.496], [-8.476, 1.108, 10.53], [-1.702, 4.651, 10.53], [-7.169, 4.655, 10.53], [-4.7, 1.729, 11.29], [-10.155, 1.749, 11.332], [-3.384, 5.268, 11.326], [-8.864, 5.254, 11.332], [-2.637, 0.971, 12.422], [-8.146, 0.913, 12.533], [-1.329, 4.513, 12.559], [-6.792, 4.589, 12.532], [-4.435, 1.63, 13.179], [-9.808, 1.581, 13.246], [-3.02, 5.132, 13.226], [-8.49, 5.157, 13.245], [-4.124, 3.552, 13.308], [-9.579, 3.529, 13.373], [-2.833, 7.055, 13.309], [-8.281, 7.074, 13.289], [-0.634, 2.2, 14.308], [-6.131, 2.258, 14.025], [0.701, 5.824, 14.311], [-4.688, 5.75, 14.306], [-1.74, 0.641, 14.017], [-7.14, 0.609, 14.15], [-0.339, 4.149, 14.213], [-5.83, 4.165, 14.148], [-3.415, 1.257, 14.688], [-8.864, 1.227, 14.897], [-2.074, 4.786, 14.926], [-7.542, 4.817, 14.896], [-4.171, 5.561, 16.338], [-3.189, 7.88, 16.562], [-5.566, 7.452, 16.512], [-7.944, 6.948, 16.606], [-10.248, 6.383, 16.34], [-1.748, 5.968, 16.47], [-2.319, 10.242, 16.562], [-4.617, 9.746, 16.624], [-6.978, 9.324, 16.48], [-9.331, 8.876, 16.343], [-0.83, 8.353, 16.5], [-6.46, 5.023, 16.511], [-8.749, 4.516, 16.481], [-8.489, 11.173, 16.62], [0.016, 10.762, 16.473], [-2.698, 5.015, 18.49], [-1.798, 7.357, 18.482], [-4.185, 6.886, 18.474], [-6.536, 6.429, 18.518], [-8.906, 5.939, 18.496], [-11.25, 5.506, 18.505], [-0.922, 9.734, 18.482], [-3.282, 9.253, 18.545], [-5.658, 8.785, 18.545], [-8.022, 8.338, 18.496], [-10.347, 7.832, 18.396], [-5.043, 4.555, 18.473], [-4.786, 11.152, 18.544], [-7.134, 10.673, 18.491], [-9.524, 10.189, 18.506], [-1.329, 4.509, 20.487], [-0.459, 6.871, 20.487], [-2.817, 6.398, 20.487], [-5.176, 5.926, 20.487], [-7.534, 5.454, 20.487], [-9.892, 4.981, 20.487], [0.411, 9.233, 20.487], [-1.947, 8.76, 20.487], [-4.306, 8.288, 20.487], [-6.664, 7.816, 20.487], [-9.022, 7.343, 20.487], [-1.077, 11.122, 20.487], [-3.435, 10.65, 20.487], [-5.794, 10.178, 20.487], [-8.152, 9.705, 20.487], [-3.894, 5.454, 22.488], [-3.023, 7.816, 22.488], [-5.382, 7.343, 22.488], [-7.74, 6.871, 22.488], [-10.098, 6.398, 22.488], [-1.535, 5.926, 22.488], [-2.153, 10.178, 22.488], [-4.512, 9.705, 22.488], [-6.87, 9.233, 22.488], [-9.228, 8.76, 22.488], [-0.665, 8.288, 22.488], [-6.252, 4.981, 22.488], [-8.61, 4.509, 22.488], [-8.358, 11.122, 22.488], [0.205, 10.65, 22.488]]}, "structure_relaxed_by_DFT": {"cell_angstrom": [[2.611, 7.086, 0.0], [-10.922, 0.0, 0.0], [0.0, 0.0, 27.988]], "elements": ["O", "O", "O", "O", "Ti", "Ti", "Ti", "Ti", "O", "O", "O", "O", "O", "O", "O", "O", "Ti", "Ti", "Ti", "Ti", "O", "O", "O", "O", "O", "O", "O", "O", "Ti", "Ti", "Ti", "Ti", "O", "O", "O", "O", "O", "O", "O", "O", "Ti", "Ti", "Ti", "Ti", "O", "O", "O", "O", "O", "O", "O", "O", "Ti", "Ti", "Ti", "Ti", "O", "O", "O", "O", "O", "O", "O", "O", "Ti", "Ti", "Ti", "Ti", "O", "O", "O", "O", "Ni", "Ni", "Ni", "Ni", "Ni", "Ni", "Ni", "Ni", "Ni", "Ni", "Ni", "Ni", "Ni", "Ni", "Ni", "Ni", "Ni", "Ni", "Ni", "Ni", "Ni", "Ni", "Ni", "Ni", "Ni", "Ni", "Ni", "Ni", "Ni", "Ni", "Ni", "Ni", "Ni", "Ni", "Ni", "Ni", "Ni", "Ni", "Ni", "Ni", "Ni", "Ni", "Ni", "Ni", "Ni", "Ni", "Ni", "Ni", "Ni", "Ni", "Ni", "Ni", "Ni", "Ni", "Ni", "Ni", "Ni", "Ni", "Ni", "Ni"], "positions_angstrom": [[0.004, 2.01, 5.5], [-5.457, 2.01, 5.5], [1.309, 5.553, 5.5], [-4.152, 5.553, 5.5], [-1.506, 2.567, 6.312], [-6.967, 2.567, 6.312], [-0.201, 6.11, 6.312], [-5.662, 6.11, 6.312], [-2.648, 0.976, 6.119], [-8.109, 0.976, 6.119], [-1.343, 4.519, 6.119], [-6.804, 4.519, 6.119], [-3.347, 3.245, 6.902], [-8.807, 3.245, 6.902], [-2.041, 6.788, 6.902], [-7.502, 6.788, 6.902], [-4.346, 1.602, 6.95], [-9.806, 1.602, 6.95], [-3.04, 5.145, 6.95], [-8.501, 5.145, 6.95], [-0.663, 2.257, 7.853], [-6.124, 2.257, 7.853], [0.642, 5.8, 7.853], [-4.818, 5.8, 7.853], [-4.016, 1.48, 8.957], [-9.477, 1.48, 8.957], [-2.711, 5.023, 8.957], [-8.172, 5.023, 8.957], [-0.24, 2.1, 9.723], [-5.701, 2.1, 9.723], [1.066, 5.643, 9.723], [-4.395, 5.643, 9.723], [-1.241, 0.457, 9.87], [-6.702, 0.457, 9.87], [0.064, 4.0, 9.87], [-5.396, 4.0, 9.87], [-1.99, 2.751, 10.419], [-7.45, 2.744, 10.467], [-0.689, 6.283, 10.42], [-6.155, 6.291, 10.432], [-2.992, 1.102, 10.49], [-8.472, 1.107, 10.534], [-1.691, 4.647, 10.553], [-7.165, 4.654, 10.534], [-4.702, 1.732, 11.289], [-10.161, 1.748, 11.337], [-3.397, 5.275, 11.322], [-8.866, 5.261, 11.337], [-2.638, 0.972, 12.4], [-8.134, 0.929, 12.514], [-1.332, 4.514, 12.538], [-6.793, 4.57, 12.514], [-4.423, 1.63, 13.179], [-9.8, 1.59, 13.246], [-2.999, 5.128, 13.207], [-8.49, 5.146, 13.246], [-4.112, 3.545, 13.32], [-9.561, 3.522, 13.416], [-2.819, 7.055, 13.319], [-8.263, 7.068, 13.315], [-0.65, 2.197, 14.273], [-6.13, 2.258, 14.014], [0.69, 5.834, 14.272], [-4.696, 5.753, 14.299], [-1.728, 0.636, 13.96], [-7.128, 0.598, 14.095], [-0.334, 4.146, 14.263], [-5.813, 4.169, 14.095], [-3.389, 1.247, 14.671], [-8.853, 1.176, 14.886], [-2.086, 4.791, 14.897], [-7.5, 4.848, 14.886], [-4.135, 5.546, 16.368], [-3.157, 7.861, 16.588], [-5.529, 7.444, 16.541], [-7.907, 6.935, 16.608], [-10.222, 6.387, 16.376], [-1.708, 5.95, 16.494], [-2.282, 10.235, 16.588], [-4.591, 9.737, 16.625], [-6.961, 9.316, 16.508], [-9.313, 8.854, 16.375], [-0.79, 8.337, 16.515], [-6.428, 5.006, 16.541], [-8.731, 4.51, 16.509], [-8.456, 11.161, 16.635], [0.06, 10.749, 16.495], [-2.685, 5.011, 18.519], [-1.798, 7.356, 18.508], [-4.177, 6.889, 18.483], [-6.529, 6.427, 18.544], [-8.886, 5.947, 18.517], [-11.24, 5.503, 18.532], [-0.92, 9.737, 18.508], [-3.278, 9.253, 18.571], [-5.648, 8.796, 18.57], [-8.011, 8.322, 18.517], [-10.347, 7.834, 18.44], [-5.039, 4.55, 18.483], [-4.784, 11.139, 18.57], [-7.133, 10.673, 18.528], [-9.514, 10.187, 18.532], [-1.343, 4.518, 20.523], [-0.473, 6.88, 20.523], [-2.831, 6.408, 20.523], [-5.19, 5.936, 20.523], [-7.548, 5.463, 20.523], [-9.906, 4.991, 20.523], [0.397, 9.242, 20.523], [-1.961, 8.77, 20.523], [-4.319, 8.297, 20.523], [-6.678, 7.825, 20.523], [-9.036, 7.353, 20.523], [-1.091, 11.132, 20.523], [-3.449, 10.659, 20.523], [-5.808, 10.187, 20.523], [-8.166, 9.715, 20.523], [-3.907, 5.463, 22.524], [-3.037, 7.825, 22.524], [-5.396, 7.353, 22.524], [-7.754, 6.88, 22.524], [-10.112, 6.408, 22.524], [-1.549, 5.936, 22.524], [-2.167, 10.187, 22.524], [-4.525, 9.715, 22.524], [-6.884, 9.242, 22.524], [-9.242, 8.77, 22.524], [-0.679, 8.298, 22.524], [-6.266, 4.991, 22.524], [-8.624, 4.518, 22.524], [-8.372, 11.132, 22.524], [0.191, 10.659, 22.524]]}, "run_times": ["search of a film's placings with PET-MAD (132 atoms): 121 s on 16 vCPUs (Intel Xeon).", "r²SCAN+rVV10 relaxation of a slab (132 atoms): 1,067 s on 60 vCPUs (AMD EPYC).", "r²SCAN+rVV10 relaxation of a slab, 4 runs (60 to 72 atoms): 131 to 528 s each on 16 vCPUs (AMD EPYC, Intel Xeon).", "r²SCAN+rVV10 levels of a slab (132 atoms): 175 s on 60 vCPUs (AMD EPYC)."]}